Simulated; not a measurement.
{"formula": "Ni6Pt", "space_group": "C2/m", "property": "plasma frequency and Fermi velocity", "method": {"name": "r²SCAN", "program": "The DFT code and BoltzTraP2 26.3.1", "known_error": "In our tests on 28 metals, its plasma frequencies missed the measured ones by 13% in the median and were mostly too high, most of all in the magnets Fe and FeSn, at 1.7 and 2.6 times the measured."}, "notes": ["BoltzTraP2 interpolated the bands from 1796 irreducible k-points. The sums over the Fermi surface are at 300 K, without spin–orbit coupling. The plasma frequency is Drude's, unscreened. All electrons are taken to have one mean free path λ, which isn't calculated. Correlations that make electrons heavier are left out.", "These are the figures of the magnetic order that is given, and can change much with that order.", "The remaining notes are on the crystal's structure and ground state.", "r²SCAN can give a metal moments that are too large, or that the real one lacks, and can choose the wrong order."], "values": {"plasma_frequency_eV": 5.93, "rms_fermi_velocity_1e5_m_per_s": 3.49, "resistivity_times_mean_free_path_1e-16_ohm_m2": 6.58, "lowest_plasma_frequency_eV": 5.55, "highest_plasma_frequency_eV": 6.53, "resistivity_times_mean_free_path_along_best_axis_1e-16_ohm_m2": 5.16, "resistivity_times_mean_free_path_along_worst_axis_1e-16_ohm_m2": 7.73, "spin_polarisation_of_current_percent": 41}, "structure": {"cell": {"a": 10.814, "b": 2.571, "c": 6.142, "beta": 111.22}, "sites": [["Ni", "4i", 0.1457, 0, 0.4353], ["Ni", "4i", 0.2795, 0, 0.8517], ["Ni", "4i", 0.4271, 0, 0.2952], ["Pt", "2a", 0, 0, 0]], "relaxed_in": "r²SCAN", "starting_structure": "a calculated one from the Alexandria database"}, "ground_state": {"method": "r²SCAN", "program": "dft", "energy_above_hull_meV_per_atom": 31, "magnetic_order": "ferromagnetic"}, "notes_on_the_results": {"notes": ["The plasma frequency is 6.53 eV along b, 5.67 at 24° from a and 5.55 at 24° from the normal to the ab plane, with a root mean square of 5.93.", "The resistivity times λ is 5.16 × 10⁻¹⁶ Ω m² along b, 7.54 at 6° from c and 7.73 at 6° from the normal to the bc plane, with a harmonic mean of 6.58.", "The mean plasma frequency is 4.97 eV for the majority spin and 3.23 eV for the minority spin, which add in squares. In these sums the two spins have 0.15 and 1.11 states per eV and atom, with root-mean-square velocities of 8.46 and 2.03 × 10⁵ m/s. With one relaxation time, the current's spin polarisation is 41%, in favour of the majority spin."]}, "run_times": {"this_property": ["r²SCAN single point with band energies, 9 runs (7 atoms, 1,120 k-points, spin-polarised): from 24 s (bands at 320 k-points) to 64 s (bands at 449 k-points) on 16 vCPUs, summing to 4.8 min.", "BoltzTraP2, band interpolation and Boltzmann transport, 3 runs (7 atoms): from 41 s (20 bands, 239 irreducible k-points) to 51 s (21 bands, 1,796 irreducible k-points) on 4 vCPUs (Intel Xeon), summing to 2.4 min.", "Together these used 87 vCPU-minutes."]}}